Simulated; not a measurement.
{"film": "amorphous Al₃O₃N", "guest": "Cs", "charge": "+1", "method": "Plane-wave PAW DFT in our DFT code, at Γ, in fixed periodic cells with one added atom of the guest. Many starts were proposed by a learned potential, and r²SCAN found every structure here, with a cutoff of 330 eV, coarse grids and a held total spin. Energies are single points at those structures, with a free spin and the program's search for lower electronic states, in r²SCAN, r²SCAN+rVV10 and PBEsol at 570 eV, and in HSE06 and DD-PBE0 at 510 eV. (The cutoffs are smooth, and the program's warnings quote their upper ends, 10% higher.) Another method may prefer another site, spin or path than r²SCAN's. DD-PBE0 is PBE0 with 1/ε∞ of exact exchange, here 0.31. A full shell with a wide gap was tested for a magnetic state only in r²SCAN. There is no spin–orbit coupling, and no thermal or zero-point term. A cell's highest filled and lowest empty Kohn–Sham levels are given where they lie at the guest, shifted for its images, which can put them outside the gap.", "cells": "The film is modelled by 6 periodic cells, with no surface, which were chosen from 12 for a low energy and a wide gap. First the learned potential PET-MAD-S 1.6 quenched them from the melt at a median rate of about 60 K/ps, with springs to keep hot anions from pairing. r²SCAN, in an earlier build of our DFT code, then aged each by keeping whichever of over 100 local disturbances lowered it, and r²SCAN+rVV10 relaxed it to zero stress. This record uses 2 of them.", "check_against_measurements": "This film and charge haven't been checked. In the method's main check, which it missed, singly charged ions' barriers in SiO₂ and As₂Se₃ were about a quarter too low. Six looser comparisons were from 56% too low to 31% too high, and four disputed or doubtful measurements were missed by factors of 2 to 9.", "known_errors": "Cells' barriers scatter by a median 21% of their mean. A missed chain leaves a barrier too high, and a missed site too low. Searched twice as hard from another seed, 11 barriers under 2.8 eV moved by a mean of 7% (37% at worst). Higher ones are usually too high: 11 moved by a mean of 12% (39% at worst), mostly downwards. The RPA, at r²SCAN's structures, differed from 113 full shells' barriers by a mean of 4%, and VASP's r²SCAN from 14 barriers by 1%. In cells four times as large, 9 barriers at charge +1 moved by a mean of 1.4%, and 3 other saddles weren't found again. Real films have rarer and deeper traps, and other defects, than a few small cells do.", "film_alone": {"atoms_in_a_cell": {"Al": 48, "N": 16, "O": 48}, "density_g_per_cm3": 3.19, "r²SCAN_permittivity_at_Γ_as_a_median_of_three_cells": {"static": 8.93, "optical": 3.19}, "gap_at_Γ_eV": {"r²SCAN": 3.8, "r²SCAN+rVV10": 3.74, "PBEsol": 3.14, "HSE06": 4.7, "DD-PBE0": 5.99}}, "definitions": "A cell's barrier is the highest top on the lowest chain of hops found that takes the guest from its lowest site to a site at least 10 Å away, and counts from the lowest site. The search, in r²SCAN, pulled the guest from the low sites in many directions, ran elastic bands between some of them, converged the saddles that mattered, and relaxed to both sides of each. The other methods were run only at the first site and r²SCAN's one or two highest tops, so they can miss their own highest. It's that atom's own barrier, with no field and no other defect. The charge is the whole cell's, and the barrier has no correction for its images. The film's strain energy is that of its atoms as they stand, with the guest taken away, over the untouched film. Its lasting change compares the last site with the first, each emptied and relaxed. Two of the film's atoms count as bonded up to 0.33 Å over their covalent radii's sum, unless both are Si, Ge, B or P and they share two or more N, O or C neighbours. A bond is listed as broken or made only if their distance also changes by over 0.5 Å, and a metal's contacts with metals, Si or Ge aren't listed.", "this_charge's_mean_energy_over_the_stablest_at_mid-gap_eV": {"r²SCAN": 0.0, "HSE06": 0.0}, "mean_barrier_eV": {"r²SCAN": 4.85, "r²SCAN+rVV10": 4.85, "PBEsol": 4.51, "HSE06": 4.77, "DD-PBE0": 4.79}, "methods_spread_percent_of_r²SCAN's": 7, "methods_agree_on_the_cells'_order": true, "rates": {"about": "log₁₀ of the rate a second of such a move, from each method's mean barrier, with an assumed prefactor of 10¹³ a second, no field, and the film and the charge unchanged. An error of 0.2 eV is 1.5 powers of ten at 400 °C.", "100 °C": {"r²SCAN": -52.5, "r²SCAN+rVV10": -52.5, "PBEsol": -47.9, "HSE06": -51.4, "DD-PBE0": -51.7, "r²SCAN's_slowest_and_fastest_cells": [-57.9, -47.2]}, "400 °C": {"r²SCAN": -23.3, "r²SCAN+rVV10": -23.3, "PBEsol": -20.8, "HSE06": -22.7, "DD-PBE0": -22.9, "r²SCAN's_slowest_and_fastest_cells": [-26.3, -20.4]}}, "by_cell": {"cell 1": {"search": "10 paths that a learned potential proposed, 258 pulls and 13 bands met 115 sites and 47 converged saddles, in 12,224 force calls, of which the last 5,162 gained little or nothing.", "barrier_eV": {"r²SCAN": 4.46, "r²SCAN+rVV10": 4.43, "PBEsol": 4.13, "HSE06": 4.45, "DD-PBE0": 4.49}, "r²SCAN": {"lowest_site": {"film's_bonds_changed": {"broken": {"Al–N": 1, "Al–O": 1}, "made": {"Al–O": 2}}, "neighbours_Å": "N 2.68, O 2.71, O 2.81, O 2.81, O 2.86, O 2.87, Al 2.92, O 2.93, Al 2.98, O 3.07, N 3.64", "guest's_Bader_charge_e": 0.77, "cell's_moment_μB": 0, "highest_filled_level": {"over_the_film's_valence_edge_eV": 0.12, "share_on_the_guest": 0.07}, "film's_strain_energy_eV": 2.52, "atoms_within_3.6_Å_of_the_guest_xyz": "N -0.84 2.36 0.95; O 0.30 -1.76 2.04; O 1.84 1.84 -1.07; O 0.39 0.67 -2.70; O -2.41 0.01 -1.53; O -2.02 -0.78 1.88; Al 2.04 0.23 -2.08; O 0.73 0.87 2.70; Al -1.17 -0.17 -2.73; O -1.11 -2.85 -0.27; Al -1.32 -2.36 1.47; Al -0.65 -0.35 3.08; O 1.80 -1.64 -2.12; Al 0.51 2.55 2.09; Al 2.09 -2.24 1.82; Al 0.83 2.45 -2.48"}, "highest_top": {"distance_from_the_lowest_site_Å": 7.4, "film's_bonds_changed_since_then": {"broken": {"Al–O": 6}, "made": {"Al–O": 7, "Al–N": 1}}, "neighbours_Å": "O 2.66, O 2.78, O 2.79, O 2.82, O 2.88, N 3.06, O 3.09, Al 3.17, O 3.21, O 3.23", "guest's_Bader_charge_e": 0.77, "cell's_moment_μB": 0, "film's_strain_energy_eV": 6.61, "atoms_within_3.6_Å_of_the_guest_xyz": "O 1.83 1.90 -0.35; O -2.66 -0.37 -0.72; O 1.25 0.07 -2.49; O -1.81 0.41 2.13; O -1.12 -1.72 -2.02; Al 2.87 0.85 0.54; N 0.21 -1.63 2.58; Al -2.16 -2.12 -0.55; O -0.34 2.80 1.27; Al 0.65 -1.72 -2.58; Al 0.56 -2.88 1.21; O 1.20 1.38 2.63; O -0.12 2.81 -1.60; Al 0.73 3.20 -0.10; O -0.98 -3.12 0.38; Al -3.16 0.25 0.89; Al 1.31 1.90 -2.38; Al -0.58 1.80 2.74; O 3.27 -0.17 -0.82; Al 1.59 -0.33 2.99; O 0.89 -3.10 -1.43; Al -2.67 0.29 -2.38"}, "hops": [{"top_eV": 0.97, "neighbours_at_the_top_Å": "O 2.60, O 2.76, O 2.85, O 2.86, N 2.86, O 2.87, O 2.92, O 2.95, Al 2.96, O 3.06, N 3.50", "next_site_eV": 0.41, "neighbours_there_Å": "O 2.52, O 2.73, O 2.85, O 2.85, O 2.86, Al 2.88, Al 2.89, O 2.90, O 2.98, N 3.11, O 3.15, N 3.27", "guest_moves_Å": 0.6, "film's_largest_move_Å": 1.6}, {"top_eV": 3.41, "neighbours_at_the_top_Å": "O 2.46, O 2.48, O 2.52, O 2.79, Al 2.83, O 2.88, O 3.09, O 3.10, O 3.35, O 3.43, Al 3.51", "next_site_eV": 1.38, "neighbours_there_Å": "O 2.59, O 2.60, O 2.62, O 2.67, O 2.73, O 2.76, O 2.82, O 2.91, Al 2.92, O 3.03, O 3.12", "guest_moves_Å": 5.8, "film's_largest_move_Å": 0.7, "lesser_sites_passed": 3}, {"top_eV": 4.46, "neighbours_at_the_top_Å": "O 2.66, O 2.78, O 2.79, O 2.82, O 2.88, N 3.06, O 3.09, Al 3.17, O 3.21, O 3.23", "next_site_eV": 2.71, "neighbours_there_Å": "O 2.60, O 2.77, O 2.79, O 2.82, O 2.83, Al 3.00, N 3.05, O 3.10, O 3.15, O 3.17, Al 3.19", "guest_moves_Å": 1.0, "film's_largest_move_Å": 3.3, "lesser_sites_passed": 1}, {"top_eV": 3.84, "neighbours_at_the_top_Å": "O 2.62, Al 2.70, O 2.76, O 2.79, N 2.82, Al 2.88, O 2.89, Al 3.05, N 3.12, O 3.49", "next_site_eV": 3.37, "neighbours_there_Å": "O 2.61, O 2.82, O 2.83, N 2.83, Al 2.85, O 2.89, O 2.91, Al 3.06, N 3.14, N 3.34, N 3.39", "guest_moves_Å": 3.2, "film's_largest_move_Å": 0.9}], "film's_bonds_changed_at_the_end": {"broken": {"Al–O": 9, "Al–N": 2}, "made": {"Al–O": 10, "Al–N": 1}}, "lasting_change_in_the_film_eV": 2.44}}, "cell 2": {"search": "7 paths that a learned potential proposed, 277 pulls and 14 bands met 156 sites and 62 converged saddles, in 18,126 force calls, of which the last 4,897 gained little or nothing.", "barrier_eV": {"r²SCAN": 5.25, "r²SCAN+rVV10": 5.28, "PBEsol": 4.9, "HSE06": 5.09, "DD-PBE0": 5.1}, "r²SCAN": {"lowest_site": {"film's_bonds_changed": {"broken": {"Al–N": 1, "Al–O": 1}, "made": {"Al–O": 4, "Al–N": 1}}, "neighbours_Å": "O 2.73, O 2.79, O 2.80, O 2.82, N 2.83, O 2.92, Al 2.98, O 2.99, Al 3.04, O 3.07, O 3.10, O 3.16", "guest's_Bader_charge_e": 0.77, "cell's_moment_μB": 0, "film's_strain_energy_eV": 1.33, "atoms_within_3.6_Å_of_the_guest_xyz": "O -0.22 0.33 -2.70; O 2.73 -0.55 0.05; O -1.69 -1.71 1.43; O 1.06 -1.92 1.77; N 0.36 2.67 0.89; O -1.92 1.98 -0.97; Al -0.04 -2.88 0.76; Al -1.85 0.70 -2.23; O -2.73 -0.46 -1.13; Al -0.02 1.78 2.47; O 1.37 0.59 2.68; O -1.65 1.09 2.39; O 1.49 -1.78 -2.15; Al -0.47 3.12 -0.84; Al 2.58 -0.54 1.93; Al -2.52 -2.08 -0.15; N -1.03 -3.01 -0.81; Al 1.38 -0.24 -3.07; O 1.26 2.87 -1.51; Al 1.99 2.89 0.11; Al -2.27 -0.57 2.69; Al 2.69 -2.28 -0.62"}, "highest_top": {"distance_from_the_lowest_site_Å": 4.9, "film's_bonds_changed_since_then": {"broken": {"Al–O": 11, "Al–N": 1}, "made": {"Al–O": 7, "Al–N": 1}}, "neighbours_Å": "O 2.54, O 2.57, O 2.60, N 2.62, O 2.73, Al 2.77, O 2.77, Al 2.78, O 3.37", "guest's_Bader_charge_e": 0.72, "cell's_moment_μB": 0, "film's_strain_energy_eV": 4.43, "atoms_within_3.6_Å_of_the_guest_xyz": "O -1.44 2.08 -0.27; O -0.32 -2.55 0.17; O 1.91 -0.88 -1.54; N 1.79 1.85 -0.48; O -2.59 -0.70 0.48; Al -1.54 -1.71 1.53; O -1.14 -0.32 2.51; Al 2.76 0.06 -0.34; Al 0.24 2.91 -0.14; Al -2.75 1.23 0.89; Al 1.48 -2.73 0.73; Al -0.76 -2.70 -1.64; N 2.81 -1.42 0.96; O -2.12 -1.67 -2.03; Al -1.46 2.34 -2.07"}, "hops": [{"top_eV": 2.53, "neighbours_at_the_top_Å": "O 2.56, O 2.68, O 2.72, O 2.86, Al 2.86, N 2.93, O 3.03, Al 3.04, O 3.04, N 3.26, O 3.34", "next_site_eV": 1.65, "neighbours_there_Å": "O 2.56, O 2.66, O 2.80, N 2.81, O 2.83, Al 2.84, O 2.85, Al 2.91, Al 2.97, Al 2.98, O 3.13, O 3.35", "guest_moves_Å": 1.4, "film's_largest_move_Å": 1.6, "lesser_sites_passed": 1}, {"top_eV": 4.33, "neighbours_at_the_top_Å": "O 2.55, O 2.56, Al 2.63, O 2.65, O 2.67, N 2.68, O 2.73, O 2.77, Al 2.77", "next_site_eV": 3.09, "neighbours_there_Å": "O 2.57, O 2.69, O 2.76, Al 2.82, Al 2.83, O 2.85, O 2.86, O 2.89, N 2.97, N 3.04, Al 3.10, O 3.39", "guest_moves_Å": 3.5, "film's_largest_move_Å": 2.1}, {"top_eV": 5.25, "neighbours_at_the_top_Å": "O 2.54, O 2.57, O 2.60, N 2.62, O 2.73, Al 2.77, O 2.77, Al 2.78, O 3.37", "next_site_eV": 1.67, "neighbours_there_Å": "O 2.65, O 2.70, N 2.81, Al 2.83, O 2.84, O 2.88, O 2.98, O 3.16, N 3.18", "guest_moves_Å": 3.7, "film's_largest_move_Å": 1.3, "lesser_sites_passed": 1}, {"top_eV": 1.91, "neighbours_at_the_top_Å": "O 2.58, O 2.74, N 2.78, Al 2.88, O 2.88, O 2.89, O 2.95, Al 2.98, N 3.00, O 3.17", "next_site_eV": 1.29, "neighbours_there_Å": "O 2.55, O 2.74, N 2.78, N 2.87, Al 2.97, O 2.98, O 3.02, Al 3.04, O 3.23, N 3.28, O 3.39", "guest_moves_Å": 1.2, "film's_largest_move_Å": 1.3}, {"top_eV": 5.07, "neighbours_at_the_top_Å": "O 2.47, O 2.61, O 2.61, Al 2.66, O 2.76, O 2.83, Al 2.85, O 2.90, Al 2.96", "next_site_eV": 2.48, "neighbours_there_Å": "O 2.52, O 2.66, Al 2.71, O 2.80, N 2.84, O 2.96, O 3.00, O 3.04, Al 3.11, O 3.17, N 3.32", "guest_moves_Å": 3.5, "film's_largest_move_Å": 2.0, "lesser_sites_passed": 1}, {"top_eV": 4.16, "neighbours_at_the_top_Å": "O 2.51, Al 2.61, N 2.73, O 2.73, Al 2.81, O 2.82, O 2.83, O 2.83, Al 2.95, O 2.97, Al 2.98, O 3.13", "next_site_eV": 3.93, "neighbours_there_Å": "O 2.54, Al 2.66, O 2.70, N 2.73, O 2.81, O 2.82, O 2.83, O 2.86, Al 2.88, Al 2.93, Al 3.04, O 3.06", "guest_moves_Å": 1.8, "film's_largest_move_Å": 1.5}], "film's_bonds_changed_at_the_end": {"broken": {"Al–O": 11, "Al–N": 1}, "made": {"Al–O": 7, "Al–N": 1}}, "lasting_change_in_the_film_eV": 0.24}}}, "doubts": ["Some of these results are doubtful; see the notes after them."], "notes_on_the_results": {"doubts": ["In cell 1 the guest leaves the film damaged, so a lower way probably exists, which may be a collective one.", "In the single step over the highest top in cell 1, one of the film's atoms moves 2.0 Å, and the guest only 0.3 Å. That may be what frees the guest, or a lower chain may avoid it."]}, "run_times": ["further relaxations at one charge, in r²SCAN at the searches' cutoff, in our DFT code, 2 runs (113 atoms): 56 to 69 s each on one H100.", "a stretch of the search for hops, in r²SCAN at the searches' cutoff, in our DFT code, 5 runs (113 atoms): 260 to 663 s each on one H100.", "searches for saddles and their ends with a learned potential, and not DFT, 4 runs (113 atoms): 323 to 630 s each on one shared H100.", "saddles from proposed paths, in r²SCAN at the searches' cutoff, in our DFT code, 2 runs (113 atoms): 170 to 188 s each on one H100.", "bands that could complete a lower chain, in r²SCAN at the searches' cutoff, in our DFT code, 2 runs (113 atoms): 22 to 50 s each on one H100.", "single points in r²SCAN, with the search for lower states, in our DFT code, 8 runs (112 to 113 atoms): 80 to 250 s each on 8 vCPUs (AMD EPYC 9755).", "single points in r²SCAN, then r²SCAN+rVV10, then PBEsol, with the search for lower states, in our DFT code, 5 runs (113 atoms): 49 to 101 s each on 8 vCPUs (AMD EPYC 9755).", "single points in HSE06, then DD-PBE0, with the search for lower states, in our DFT code, 5 runs (113 atoms): 13 to 27 s each on one H100.", "relaxations of the film with the guest taken out, in r²SCAN at the searches' cutoff, in our DFT code, 2 runs (112 atoms): 157 to 957 s each on 4 vCPUs (AMD EPYC 9755)."]}